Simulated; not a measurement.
{"formula": "Sr3Fe2IrO9", "space_group": "C2/m", "property": "orbital make-up of the electronic states", "method": {"name": "r²SCAN+U (U = 2.5 eV on Fe), with Löwdin's projections of the states", "program": "our DFT code", "known_error": "In our tests on eleven compounds of Cr to Ni, VASP's U, which acts on other orbitals than our DFT code's, gave the d states 1 to 9 points more of the valence edge, in one made the lowest empty state another band's, and moved the d states' centre up by up to 0.4 eV and the anion's p down by up to 0.6 in the five where those were compared, while another choice of orbitals often changes a share by 10 to 60% of itself."}, "notes": ["Our DFT code projects the states on free atoms' orbitals, made orthogonal by Löwdin's method, and our own script averages over energy, so counts and shares are approximate.", "A shell's centre is the mean energy of the middle 80% of its filled states, over all its element's atoms, and its marks are the means around their 10% and 90% points. Its count includes its share of the bonds, so a formally empty shell has one too.", "What a shell has below the lowest energy that is counted, as in the 2s bands of N, O and F, is left out, so its count can be short.", "Energies are from the valence-band top, and states are counted down to −12 eV. A shell may have gaps between its marks, so its centre is a mean and needn't be a level. Weight in a distant band can pull a mark far out, and the centre too.", "The U lowers the filled states of the shell that it acts on and raises the empty ones, so these figures depend on its size.", "The shares of the highest filled and the lowest empty state are means over any states that are degenerate with them. Those within 0.3 eV can differ, since a flatter band nearby can outweigh that state.", "The rest of the states lies in shells that aren't named, such as most elements' outer s, or in no orbital, as between the atoms. Most metals' empty p shells aren't projected on, so their neighbours' counts and shares take in part of that weight.", "The empty d shell of Sr is projected on for the shares, and not for the counts.", "The d shell of Sr is wide enough to take in part of the neighbours' states, so its weight in the filled states can be too high.", "These states are calculated without spin–orbit coupling, which would split Ir 5d, and could mix or swap the make-up of the band edges.", "The remaining notes are on the crystal's structure and ground state.", "The ground state's band edges weren't searched for again with spin–orbit coupling, so its gap with that may be too wide. The ground state's two gaps alone don't show whether spin–orbit coupling has inverted the bands.", "The magnetic orders were compared without spin–orbit coupling, which is strong on Ir, and can change which is lowest.", "r²SCAN+U can choose the wrong magnetic order, or give one to a crystal that really has none."], "caution": "The crystal's structure or ground state is in some doubt; see the notes after the results.", "values": {"filled_shells": {"Fe 3d": {"electrons_per_atom": 5.7, "centre_eV": -5.6, "lower_mark_eV": -7.2, "upper_mark_eV": -1.7}, "Ir 5d": {"electrons_per_atom": 6.1, "centre_eV": -5.29, "lower_mark_eV": -7.3, "upper_mark_eV": -0.6}, "O 2p": {"electrons_per_atom": 5.1, "centre_eV": -2.82, "lower_mark_eV": -6.3, "upper_mark_eV": -0.8}}, "shares_within_0.3_eV_of_the_valence_band_top_percent": {"O 2p": 71, "Ir 5d": 13, "Fe 3d": 11, "Sr 4d": 1, "the rest": 3}, "shares_within_0.3_eV_of_the_conduction_band_bottom_percent": {"Ir 5d": 43, "O 2p": 41, "Fe 3d": 10, "Sr 4d": 3, "the rest": 3}, "shares_of_the_highest_filled_state_percent": {"O 2p": 67, "Ir 5d": 22, "Fe 3d": 7, "Sr 4d": 2, "the rest": 2}, "shares_of_the_lowest_empty_state_percent": {"Ir 5d": 45, "O 2p": 36, "Fe 3d": 13, "Sr 4d": 3, "the rest": 3}}, "structure": {"cell": {"a": 17.503, "b": 7.949, "c": 5.532, "beta": 108.12}, "sites": [["Sr", "4g", 0, 0.2383, 0], ["Sr", "8j", 0.1602, 0.2441, 0.6584], ["Fe", "2c", 0, 0, 0.5], ["Fe", "2d", 0, 0.5, 0.5], ["Fe", "4i", 0.1636, 0, 0.1606], ["Ir", "4i", 0.3314, 0, 0.8341], ["O", "4h", 0, 0.256, 0.5], ["O", "4i", 0.077, 0, 0.301], ["O", "4i", 0.0944, 0, 0.8212], ["O", "4i", 0.239, 0, 0.5379], ["O", "4i", 0.2667, 0, 0.0593], ["O", "4i", 0.4017, 0, 0.6262], ["O", "4i", 0.4258, 0, 0.1327], ["O", "8j", 0.1694, 0.2573, 0.1686]], "relaxed_in": "r²SCAN+U (U = 2.5 eV on Fe)", "starting_structure": "a guess, made by putting other elements into another crystal's structure, and relaxing or resizing it with learned potentials"}, "ground_state": {"method": "r²SCAN+U", "program": "our DFT code", "energy_above_hull_meV_per_atom": 0, "magnetic_order": "antiferromagnetic"}, "notes_on_the_results": {"notes": ["The remaining notes are on the crystal's structure and ground state.", "The electrons with a U may settle in several states, and this is the lowest that a search found in this cell.", "The crystal has moments on Ir, which has no U, and in our tests on such compounds the gap in r²SCAN+U was typically a third of HSE06's."]}, "run_times": {"this_property": ["Our DFT code, r²SCAN+U single point with density of states, 2 runs (60 atoms, 72 k-points, 280-point k-mesh for the density of states, spin-polarised): 15 to 17 min each on 16 vCPUs (AMD EPYC).", "Of these, the runs added for the analysis of the shells (methods run: r²SCAN+U) used 4.5 vCPU-hours.", "Of these, the runs added for the analysis of the band edges (methods run: r²SCAN+U) used 4.0 vCPU-hours.", "A calculation may also rest on runs that weren't added for it."]}}